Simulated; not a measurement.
{"material": "amorphous Mg₀.₅Si₀.₅O₀.₉₁N₀.₃₉ on 4H-SiC", "family": "amorphous insulators on GaN and silicon carbide", "design": {"channel": "4H-SiC", "host": "Si", "guest": "Mg", "share": 0.5, "nitrogen": 0.3}, "what": "one cell of amorphous Mg₀.₅Si₀.₅O₀.₉₁N₀.₃₉", "formula": "Mg28N22O51Si28", "method": "Quenched from the melt with the learned potential PET-MAD, which also gave the vibrations, and relaxed with its cell in r²SCAN (our DFT code). The gap with vibrations is from one snapshot, so its difference from the gap at rest is noisy. A gap is at Γ. It passes over one filled level for every 20 anions, and up to as many empty ones that are spread over fewer than ten atoms. The optical permittivity is from r²SCAN in VASP.", "check_against_measurements": {"summary": "Barriers for holes were compared with 18 photoemission values from three groups, mostly of simple oxides on GaN. A change of insulator within one group's values was 0.63 eV off, against 1.03 eV for predicting no change, but among the metal oxides alone it was hardly better than predicting no change. Barriers for electrons failed the same check (1.6 eV off, no better than no change), and oxynitrides, the interface's own dipole and the other properties are unchecked.", "properties": {"barrier for holes": {"bar": "missed, with an error in a change of 0.63 eV, where 0.5 was allowed and predicting no change gives 1.03", "least_change_taken_as_resolved": "0.65 eV"}}, "failed": {"barrier for electrons": "an error in a change of 1.63 eV, against a bar of 0.50 and 1.60 for predicting no change"}}, "known_limit": "Against 12 measured cases on GaN and SiC, ten of this method's conduction edges were within about 0.8 eV, as often high as low. MgO's was about 3 eV too low, and that of an oxide of Al and Ti 1.5 eV too high. So a change in the barrier for electrons between insulators was no better than predicting none.", "caveats": ["By our own rule, a cell is partly crystallised if its cations' strongest Bragg peak is over half a perfect crystal's. Glassy ones have 0.15 to 0.4 of it, and some lie between.", "The hybrid's gaps of these glasses can miss those of real films by about 2 eV either way. Silica's is 9.9 eV against a measured 8.9 (Afanas'ev and Stesmans, 2000), and MgO's barriers on GaN are 2.3 eV for holes and 0.1 for electrons, against a measured 1.2 and 2.8 (Supardan and colleagues, 2019)."], "quench_ps": 13.8, "partly_crystallised": false, "density_g_cm3": 2.7, "optical_permittivity_zz": 2.856, "gap_ev": {"r2scan": 3.41, "hse06": 4.316, "dielectric_dependent_pbe0": 5.95, "dielectric_dependent_pbe0_with_vibrations": 5.757}, "cations": {"Mg": {"anions_around": 4.679, "median_bond_angstrom": 2.091}, "Si": {"anions_around": 4.0, "median_bond_angstrom": 1.671}}, "largest_force_left_ev_angstrom": 0.032, "structure_from_learned_potential": {"lattice_angstrom": [[11.717, 0.0, 0.0], [0.0, 11.717, 0.0], [0.0, 0.0, 11.717]], "sites_fractional": [["N", 0.4016, 0.884, 0.5672], ["Mg", 0.1087, 0.3526, 0.4748], ["Si", 0.5137, 0.7898, 0.8469], ["O", 0.9675, 0.6782, 0.5029], ["O", 0.863, 0.222, 0.4871], ["Mg", 0.7732, 0.3309, 0.257], ["Si", 0.6945, 0.4604, 0.7007], ["Mg", 0.4247, 0.5842, 0.2644], ["N", 0.4499, 0.22, 0.1394], ["O", 0.655, 0.3112, 0.1521], ["O", 0.3862, 0.4327, 0.1913], ["Mg", 0.322, 0.2628, 0.5307], ["O", 0.454, 0.3671, 0.4632], ["O", 0.1269, 0.14, 0.78], ["O", 0.086, 0.3272, 0.9366], ["N", 0.6178, 0.4291, 0.8173], ["N", 0.9121, 0.9844, 0.154], ["Si", 0.5228, 0.8609, 0.4953], ["Si", 0.3746, 0.5839, 0.7267], ["N", 0.2442, 0.6416, 0.751], ["Mg", 0.0765, 0.8154, 0.5211], ["N", 0.6428, 0.8337, 0.8064], ["N", 0.4589, 0.9253, 0.1448], ["O", 0.295, 0.054, 0.937], ["O", 0.757, 0.5832, 0.7261], ["Mg", 0.2654, 0.7992, 0.6528], ["Si", 0.9153, 0.4772, 0.3149], ["O", 0.6338, 0.6574, 0.1962], ["O", 0.5154, 0.8241, 0.3586], ["Si", 0.2571, 0.5806, 0.501], ["O", 0.8738, 0.4402, 0.1823], ["O", 0.2994, 0.8327, 0.9944], ["O", 0.0417, 0.803, 0.3428], ["Mg", 0.6173, 0.9559, 0.0644], ["O", 0.8021, 0.4339, 0.385], ["N", 0.4011, 0.1047, 0.5024], ["Si", 0.1423, 0.2422, 0.6793], ["N", 0.904, 0.1732, 0.8066], ["O", 0.9914, 0.0563, 0.6336], ["Mg", 0.4606, 0.0199, 0.6659], ["Mg", 0.2238, 0.7495, 0.3325], ["O", 0.1549, 0.501, 0.5474], ["Si", 0.495, 0.4921, 0.5039], ["Mg", 0.6502, 0.7065, 0.686], ["O", 0.6213, 0.2076, 0.5287], ["O", 0.0595, 0.7818, 0.6834], ["N", 0.9927, 0.946, 0.855], ["Mg", 0.4012, 0.3035, 0.315], ["Si", 0.0016, 0.0682, 0.7777], ["Mg", 0.0474, 0.6055, 0.6319], ["O", 0.6869, 0.0914, 0.1547], ["Mg", 0.9597, 0.3489, 0.0649], ["Si", 0.9217, 0.7237, 0.3815], ["Mg", 0.7864, 0.8955, 0.2444], ["O", 0.9127, 0.6157, 0.2865], ["Mg", 0.3999, 0.0707, 0.0684], ["O", 0.2497, 0.3217, 0.377], ["O", 0.1911, 0.5326, 0.9522], ["Si", 0.1726, 0.4068, 0.0066], ["O", 0.8614, 0.4127, 0.9378], ["O", 0.2091, 0.8918, 0.7939], ["N", 0.7161, 0.6026, 0.9966], ["N", 0.8765, 0.2, 0.2596], ["Si", 0.5646, 0.1462, 0.8679], ["O", 0.5991, 0.0617, 0.7574], ["Mg", 0.7278, 0.3323, 0.5077], ["O", 0.6132, 0.4768, 0.5832], ["Mg", 0.9754, 0.3739, 0.822], ["Mg", 0.1926, 0.4393, 0.2773], ["N", 0.362, 0.7364, 0.2035], ["Si", 0.0748, 0.8391, 0.8081], ["Mg", 0.8403, 0.5699, 0.8754], ["O", 0.216, 0.716, 0.5085], ["O", 0.2671, 0.2886, 0.708], ["Si", 0.8429, 0.1086, 0.1559], ["O", 0.8593, 0.1804, 0.0332], ["N", 0.7354, 0.8347, 0.0839], ["O", 0.4965, 0.4116, 0.9877], ["O", 0.2932, 0.3303, 0.006], ["N", 0.3843, 0.5594, 0.5777], ["O", 0.022, 0.5494, 0.7959], ["N", 0.4891, 0.6676, 0.7721], ["O", 0.0357, 0.4336, 0.3536], ["O", 0.0136, 0.0673, 0.4077], ["O", 0.0842, 0.7326, 0.8995], ["Si", 0.5435, 0.1223, 0.46], ["Mg", 0.6438, 0.6967, 0.3652], ["N", 0.1816, 0.9606, 0.5361], ["Si", 0.7023, 0.9575, 0.7732], ["Si", 0.8819, 0.131, 0.3868], ["Si", 0.0908, 0.0704, 0.5309], ["O", 0.1178, 0.4151, 0.1312], ["O", 0.0314, 0.326, 0.6752], ["O", 0.5324, 0.5691, 0.3943], ["Si", 0.6547, 0.7178, 0.0667], ["Si", 0.4111, 0.864, 0.2686], ["O", 0.271, 0.5747, 0.359], ["O", 0.6203, 0.7748, 0.5388], ["O", 0.7771, 0.954, 0.662], ["O", 0.8005, 0.0208, 0.3812], ["O", 0.5359, 0.0606, 0.9696], ["Si", 0.406, 0.8, 0.0797], ["O", 0.5916, 0.9871, 0.4857], ["Si", 0.3161, 0.9755, 0.4783], ["Si", 0.4121, 0.349, 0.0828], ["Mg", 0.8873, 0.2311, 0.6469], ["Mg", 0.565, 0.5743, 0.9093], ["O", 0.7643, 0.0128, 0.897], ["N", 0.5156, 0.7446, 0.9949], ["Si", 0.5877, 0.1942, 0.1863], ["N", 0.3032, 0.9206, 0.343], ["Mg", 0.2804, 0.2104, 0.8613], ["O", 0.3917, 0.4612, 0.7951], ["Mg", 0.0295, 0.9582, 0.2774], ["Mg", 0.8757, 0.9101, 0.9966], ["Si", 0.4881, 0.3736, 0.841], ["Mg", 0.791, 0.585, 0.1547], ["N", 0.4585, 0.2342, 0.8353], ["N", 0.7963, 0.7877, 0.3778], ["O", 0.4218, 0.8992, 0.8224], ["O", 0.787, 0.3661, 0.6618], ["O", 0.555, 0.1679, 0.3226], ["Mg", 0.7559, 0.9142, 0.5024], ["N", 0.1496, 0.1982, 0.5433], ["Si", 0.1413, 0.6116, 0.8483], ["O", 0.6849, 0.2169, 0.9026], ["Si", 0.8085, 0.1492, 0.905], ["Mg", 0.699, 0.3839, 0.9762], ["Si", 0.301, 0.925, 0.8917]]}, "structure_after_r2scan": {"lattice_angstrom": [[11.545, -0.094, 0.09], [-0.094, 11.746, 0.082], [0.09, 0.082, 11.752]], "sites_fractional": [["N", 0.4006, 0.8854, 0.5683], ["Mg", 0.105, 0.3528, 0.4751], ["Si", 0.5127, 0.7882, 0.8482], ["O", 0.9637, 0.6761, 0.5018], ["O", 0.8681, 0.2266, 0.482], ["Mg", 0.7738, 0.3285, 0.259], ["Si", 0.6985, 0.4631, 0.6988], ["Mg", 0.4361, 0.5869, 0.2607], ["N", 0.4499, 0.2186, 0.1414], ["O", 0.659, 0.311, 0.1487], ["O", 0.3907, 0.4335, 0.1902], ["Mg", 0.3229, 0.2635, 0.5297], ["O", 0.4582, 0.3675, 0.4636], ["O", 0.1265, 0.1367, 0.7777], ["O", 0.0872, 0.3245, 0.9366], ["N", 0.6205, 0.4311, 0.8162], ["N", 0.9154, 0.9852, 0.1529], ["Si", 0.5229, 0.8621, 0.4954], ["Si", 0.375, 0.5829, 0.7283], ["N", 0.2443, 0.6418, 0.7524], ["Mg", 0.0755, 0.8139, 0.5211], ["N", 0.6447, 0.8339, 0.8088], ["N", 0.4587, 0.9255, 0.1439], ["O", 0.2907, 0.0513, 0.938], ["O", 0.7633, 0.5855, 0.7233], ["Mg", 0.264, 0.7973, 0.6543], ["Si", 0.9144, 0.4808, 0.3134], ["O", 0.6247, 0.6539, 0.196], ["O", 0.5162, 0.825, 0.3594], ["Si", 0.2572, 0.5793, 0.5031], ["O", 0.8747, 0.443, 0.1825], ["O", 0.294, 0.832, 0.999], ["O", 0.0444, 0.8025, 0.3425], ["Mg", 0.6187, 0.9576, 0.0597], ["O", 0.7985, 0.435, 0.3834], ["N", 0.4013, 0.1054, 0.4989], ["Si", 0.1426, 0.2412, 0.6778], ["N", 0.9022, 0.1707, 0.8039], ["O", 0.9884, 0.0558, 0.6316], ["Mg", 0.4631, 0.0241, 0.6606], ["Mg", 0.2242, 0.7459, 0.3347], ["O", 0.151, 0.5002, 0.5496], ["Si", 0.4964, 0.4928, 0.5055], ["Mg", 0.6543, 0.7097, 0.6872], ["O", 0.6234, 0.2059, 0.5316], ["O", 0.0561, 0.779, 0.6837], ["N", 0.9869, 0.9422, 0.852], ["Mg", 0.4029, 0.306, 0.3162], ["Si", 0.9981, 0.0652, 0.7746], ["Mg", 0.04, 0.6016, 0.6314], ["O", 0.6879, 0.091, 0.1531], ["Mg", 0.9578, 0.346, 0.0675], ["Si", 0.9211, 0.7246, 0.3805], ["Mg", 0.7844, 0.8984, 0.2442], ["O", 0.9098, 0.6189, 0.2854], ["Mg", 0.3961, 0.0699, 0.0691], ["O", 0.2496, 0.3239, 0.3771], ["O", 0.1881, 0.5325, 0.9535], ["Si", 0.1731, 0.4048, 0.0069], ["O", 0.8608, 0.411, 0.94], ["O", 0.2066, 0.8892, 0.7959], ["N", 0.7165, 0.6057, 0.996], ["N", 0.8829, 0.2016, 0.2545], ["Si", 0.5628, 0.1468, 0.8668], ["O", 0.599, 0.0624, 0.7582], ["Mg", 0.7274, 0.3352, 0.5079], ["O", 0.6158, 0.4782, 0.5833], ["Mg", 0.9741, 0.3686, 0.8227], ["Mg", 0.195, 0.4414, 0.2766], ["N", 0.3606, 0.7368, 0.2068], ["Si", 0.0698, 0.8359, 0.8076], ["Mg", 0.8436, 0.5687, 0.8759], ["O", 0.2161, 0.7142, 0.5101], ["O", 0.2689, 0.2884, 0.7061], ["Si", 0.8465, 0.1087, 0.1543], ["O", 0.8618, 0.1806, 0.031], ["N", 0.733, 0.8346, 0.0872], ["O", 0.5021, 0.4078, 0.988], ["O", 0.295, 0.3305, 0.0075], ["N", 0.3844, 0.5572, 0.5802], ["O", 0.0194, 0.5461, 0.7969], ["N", 0.4905, 0.6675, 0.7724], ["O", 0.0355, 0.4389, 0.3536], ["O", 0.0165, 0.0682, 0.4053], ["O", 0.0769, 0.7283, 0.8992], ["Si", 0.5462, 0.1238, 0.4587], ["Mg", 0.6444, 0.6993, 0.3665], ["N", 0.1797, 0.9601, 0.5373], ["Si", 0.7025, 0.9594, 0.7753], ["Si", 0.8862, 0.1344, 0.3836], ["Si", 0.0909, 0.0706, 0.5296], ["O", 0.1183, 0.4109, 0.1324], ["O", 0.0315, 0.3242, 0.6748], ["O", 0.5351, 0.5708, 0.3961], ["Si", 0.6516, 0.7173, 0.0665], ["Si", 0.4112, 0.8641, 0.2692], ["O", 0.2753, 0.5731, 0.3625], ["O", 0.6213, 0.7784, 0.5403], ["O", 0.777, 0.9587, 0.662], ["O", 0.8002, 0.0259, 0.3805], ["O", 0.5324, 0.0615, 0.9694], ["Si", 0.4034, 0.8003, 0.0817], ["O", 0.5924, 0.9889, 0.4831], ["Si", 0.3157, 0.9755, 0.478], ["Si", 0.4139, 0.3477, 0.0844], ["Mg", 0.8857, 0.2294, 0.6437], ["Mg", 0.5647, 0.5739, 0.9088], ["O", 0.7607, 0.013, 0.9009], ["N", 0.5122, 0.743, 0.996], ["Si", 0.5894, 0.1938, 0.1847], ["N", 0.3031, 0.9206, 0.3443], ["Mg", 0.2771, 0.2081, 0.8599], ["O", 0.3909, 0.4618, 0.8005], ["Mg", 0.0336, 0.958, 0.2764], ["Mg", 0.8752, 0.908, 0.9984], ["Si", 0.489, 0.3736, 0.8408], ["Mg", 0.7865, 0.5837, 0.1542], ["N", 0.4577, 0.2348, 0.8339], ["N", 0.7973, 0.7919, 0.3775], ["O", 0.4206, 0.8961, 0.8252], ["O", 0.7901, 0.3682, 0.6594], ["O", 0.5635, 0.1731, 0.3232], ["Mg", 0.758, 0.9168, 0.5027], ["N", 0.1505, 0.1981, 0.543], ["Si", 0.1384, 0.61, 0.8484], ["O", 0.6845, 0.2175, 0.9026], ["Si", 0.8076, 0.1491, 0.906], ["Mg", 0.6959, 0.3822, 0.9774], ["Si", 0.298, 0.9227, 0.8938]]}, "run_times": ["r²SCAN and HSE06 on the channel's crystal in our DFT code (8 atoms): 8 s on 16 vCPUs (Intel Xeon).", "melt, quench and vibrations of the glass with PET-MAD, 6 runs (129 atoms): 1,989 to 4,084 s each on 4 vCPUs (AMD EPYC).", "r²SCAN relaxation of the glass in our DFT code, 6 runs (129 atoms): 101 to 520 s each on 16 vCPUs (AMD EPYC, Intel Xeon).", "levels of the glass in our DFT code, once with HSE06 and twice with dielectric-dependent PBE0, 6 runs (129 atoms): 189 to 385 s each on 16 vCPUs (AMD EPYC, Intel Xeon).", "melt and quench of the insulator on the channel with PET-MAD, 10 runs (298 atoms): 1,140 to 3,279 s each on 16 vCPUs (AMD EPYC).", "r²SCAN relaxation of the stack in our DFT code, 10 runs (394 atoms): 217 to 723 s each on 16 vCPUs (AMD EPYC)."]}